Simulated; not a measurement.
{"formula": "Sr6GaN5", "space_group": "P6_3/mcm", "property": "Seebeck coefficient against doping and temperature", "of": {"carriers": "electrons"}, "method": {"name": "Boltzmann equation at a constant relaxation time, on r²SCAN's bands with spin–orbit coupling", "program": "The DFT code and BoltzTraP2 26.3.1", "known_error": "In our tests on 18 doped crystals with gaps under 1 eV in r²SCAN, it missed 76 measured coefficients by 24 μV/K in the median, and nine in ten by under 100. Our checks add no k-points between the lines that a note describes, so a value can occasionally be off by several times what they show, above all where many bands cross near an edge, as in a supercell."}, "notes": ["The undoped values hang on the gap, and the coefficient above all on the assumption that electrons and holes have the same relaxation time. At 300 K they hold only for a perfect crystal, since a real one's defects can outnumber so few carriers.", "Each mass is that of one parabolic band with as many electrons and the same conductivity or Seebeck coefficient. Those are of the electrons alone, and count the undoped crystal's own among them.", "The values without an axis are for grains of all orientations side by side.", "While one sign of carrier conducts, the coefficient depends on how the relaxation time changes with energy, and not on its length. The second set of values has scattering in proportion to the density of states, which in doped crystals missed measurements by more, nearly always falling short, and sometimes had the wrong sign.", "The highest power factor is sought among the dopings of 10¹⁷ to 10²¹ per cm³ that give the coefficient the carriers' own sign, and leave the Fermi level within 0.5 eV of the gap.", "Doping only moves the Fermi level in the static crystal's bands, which is crude at 10²¹ per cm³. Phonon drag and polarons are left out, and whether the crystal can be so doped or so heated isn't calculated."], "caution": "Some of these results are doubtful; see the notes after them.", "values": {"net_doping_per_cm3": [1e+18, 1e+19, 1e+20, 1e+21], "seebeck_coefficient_microvolt_per_K": {"300 K": [-354, -169, -50, null], "600 K": [-415, -254, -96, null], "900 K": [-306, -280, -135, null]}, "seebeck_coefficient_with_scattering_by_density_of_states_microvolt_per_K": {"300 K": [-305, -126, -25, null], "600 K": [-377, -201, -53, null], "900 K": [-288, -232, -82, null]}, "seebeck_coefficient_by_axis_microvolt_per_K": {"a": {"300 K": [-353, -169, -49, null], "600 K": [-411, -252, -94, null], "900 K": [-295, -275, -131, null]}, "c": {"300 K": [-354, -170, -51, null], "600 K": [-424, -257, -99, null], "900 K": [-324, -288, -141, null]}}, "conductivity_over_relaxation_time_1e18_per_ohm_m_s": {"300 K": [0.08, 0.78, 6.8, null], "600 K": [0.09, 0.73, 6.5, null], "900 K": [0.45, 0.86, 6.3, null]}, "conductivity_over_relaxation_time_by_axis_1e18_per_ohm_m_s": {"a": {"300 K": [0.076, 0.75, 6.3, null], "600 K": [0.085, 0.7, 6.1, null], "900 K": [0.42, 0.81, 5.8, null]}, "c": {"300 K": [0.087, 0.85, 7.8, null], "600 K": [0.098, 0.81, 7.5, null], "900 K": [0.49, 0.96, 7.2, null]}}, "undoped_seebeck_coefficient_microvolt_per_K": {"300 K": -722, "600 K": -413, "900 K": -305}, "undoped_seebeck_coefficient_with_scattering_by_density_of_states_microvolt_per_K": {"300 K": -900, "600 K": -452, "900 K": -295}, "undoped_seebeck_coefficient_by_axis_microvolt_per_K": {"a": {"300 K": -692, "600 K": -395, "900 K": -293}, "c": {"300 K": -776, "600 K": -445, "900 K": -326}}, "undoped_conductivity_over_relaxation_time_1e18_per_ohm_m_s": {"300 K": 7.6e-05, "600 K": 0.039, "900 K": 0.41}, "undoped_conductivity_over_relaxation_time_by_axis_1e18_per_ohm_m_s": {"a": {"300 K": 7.4e-05, "600 K": 0.037, "900 K": 0.39}, "c": {"300 K": 8.1e-05, "600 K": 0.041, "900 K": 0.46}}, "undoped_carriers_of_each_sign_per_cm3": {"300 K": 850000000000000.0, "600 K": 4.8e+17, "900 K": 5.7e+18}, "fermi_level_above_the_conduction_band_bottom_eV": {"300 K": [-0.04, 0.04, 0.21, null], "600 K": [-0.13, -0.01, 0.2, null], "900 K": [-0.11, -0.06, 0.17, null]}, "conductivity_mass_in_electron_masses": {"300 K": [0.35, 0.36, 0.41, null], "600 K": [0.38, 0.38, 0.43, null], "900 K": [0.41, 0.41, 0.45, null]}, "seebeck_mass_in_electron_masses": {"300 K": [0.34, 0.34, 0.36, null], "600 K": [0.35, 0.35, 0.37, null], "900 K": [0.36, 0.36, 0.38, null]}, "highest_power_factor_over_relaxation_time_1e10_W_per_m_K2_s": {"300 K": 2.3, "600 K": 6.4, "900 K": 11}, "doping_at_that_power_factor_per_cm3": {"300 K": 2e+19, "600 K": 5e+19, "900 K": 1e+20}, "seebeck_coefficient_at_that_power_factor_microvolt_per_K": {"300 K": -133, "600 K": -136, "900 K": -135}, "gap_of_these_bands_eV": 0.53}, "structure": {"cell": {"a": 6.671, "c": 12.989}, "sites": [["Sr", "12k", 0.4077, 0, 0.1241], ["Ga", "2a", 0, 0, 0.25], ["N", "4d", "1/3", "2/3", 0], ["N", "6g", 0.7161, 0, 0.25]], "relaxed_in": "r²SCAN", "starting_structure": "a measured one from the Crystallography Open Database"}, "ground_state": {"method": "r²SCAN", "program": "dft", "energy_above_hull_meV_per_atom": 0, "magnetic_order": "none"}, "notes_on_the_results": {"notes": ["The undoped crystal's own electrons and holes change the coefficient by 10 μV/K or more up to 10¹⁸ per cm³ at 600 K and up to 10¹⁹ at 900 K, and the second set's often at heavier doping and lower temperature too. Those values hang on the gap, and on giving electrons and holes the same relaxation time. r²SCAN usually makes a gap too narrow. HSE06 gives these bands a gap of 1.17 eV.", "The bands have a gap of 0.53 eV, against a gap of 0.53 eV without spin–orbit coupling.", "The sums count the calculated bands' states within 1.2 eV of the band edges, with BoltzTraP2's limit on the Fermi function's argument (fd._FD_XMAX) set to 60. For the second set, our script finds the mean squared velocity at each energy in bins of 0.005 meV, on up to eight randomly shifted k-meshes.", "BoltzTraP2 interpolated the bands from 105 k-points that symmetry leaves distinct, and misses further points near the edges by about 1 meV. The crystal's lattice planes lie up to 13.0 Å apart, so each k-point near a band edge was put on a line of 12 across the zone, at right angles to those planes. As a check, the sums were repeated with lines of half as many, and with a Fourier series that is smoother from one line to the next, each time with other random shifts. That changes the given tables of Seebeck coefficients and conductivities by 4% or less, with a coefficient's size taken as at least 86 μV/K and at most 500.", "A null Seebeck coefficient at one doping is where the Fermi level would lie over 0.5 eV beyond the gap, which wasn't calculated.", "The remaining notes are on the crystal's structure and ground state.", "At its size, the gap in r²SCAN is typically 20 to 40% too narrow, by our tests, and can be under half the real one."]}, "run_times": {"this_property": ["r²SCAN+SOC single point with band energies, 3 runs (24 atoms, 75 k-points): from 28 s (bands at 13 k-points) to 53 s (bands at 33 k-points) on 16 vCPUs (AMD EPYC), summing to 1.9 min.", "r²SCAN+SOC single point with band energies (24 atoms, 75 k-points, bands at 71 k-points): 86 s on 16 vCPUs (Intel Xeon).", "BoltzTraP2, band interpolation and Boltzmann transport, 3 runs (24 atoms, 22 bands): from 17 s (78 irreducible k-points) to 20 s (105 irreducible k-points) on 4 vCPUs (AMD EPYC), summing to 55 s.", "Together these used 56 vCPU-minutes."]}}